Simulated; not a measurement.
{"formula": "Ag4InGa4", "space_group": "P4_2/nmc", "property": "Bader charges", "method": {"name": "r²SCAN, with Bader's analysis of the density", "program": "our DFT code", "known_error": "In our tests on over 100 crystals, our DFT code's and VASP's mean charges of an element differed by 0.01 e in the median, and by about 0.3 e at most, in perchlorates, where our DFT code's match a calculation with all the electrons."}, "notes": ["A Bader charge is not an oxidation state: in a salt it's usually smaller, and in an alloy it also counts how the atoms share the space.", "Our own script averages the atoms' charges, and gives any maximum of the density on a bond between two like atoms of a non-metal or metalloid to those atoms.", "Electrons between the atoms, as in an electride, count as an atom's unless the density has a maximum there."], "structure": {"origin_choice": 2, "cell": {"a": 6.107, "c": 9.047}, "sites": [["Ag", "8g", 0.25, 0.0026, 0.5204], ["In", "2a", 0.75, 0.25, 0.75], ["Ga", "8g", 0.25, 0.0326, 0.8147]], "relaxed_in": "r²SCAN", "starting_structure": "a calculated one from the Alexandria database"}, "values": {"mean_charges_e": {"Ag": -0.22, "In": 0.44, "Ga": 0.11}, "mean_basin_volumes_Å3": {"Ag": 19.8, "In": 22.8, "Ga": 16.6}}, "ground_state": {"method": "r²SCAN", "program": "our DFT code", "energy_above_hull_meV_per_atom": 69, "magnetic_order": "none"}, "run_times": {"this_property": ["Our DFT code, r²SCAN single point with Bader charges (18 atoms, 256 k-points): 89 s on 4 vCPUs (Intel Xeon)."]}}